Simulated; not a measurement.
{"guest": "Sc", "face": "Pt(111)", "about": "Sc in place of Pt, from the face inwards. That bears on whether it gathers at the face of a growing film of Pt, or is buried in it.", "method": "Plane-wave PAW DFT in VASP 6.6.1, with its usual datasets at 450 eV. rev-vdW-DF2 made the structures, from the proposals of the learned potential PET-MAD. RPBE, BEEF-vdW and r²SCAN+rVV10 are single points on those, with all lengths scaled to each one's own lattice. The face is an ideal one, in a small cell with no other defect, and energies are electronic unless they say otherwise. The slab is Pt42, 11.4 Å thick with its lowest 14 atoms held, in a cell of 0.47 nm² by 24.9 Å. Its k-mesh is 3×3 for structures and 5×5 for energies, which are extrapolated from a Gaussian smearing of 0.2 eV, and have a dipole correction. The slab's runs have no spin, and each state was tested for a magnet from one start in rev-vdW-DF2. Against rev-vdW-DF2's, lengths are +1.0% in RPBE, +1.1% in BEEF-vdW, -0.4% in r²SCAN+rVV10. The guest is counted from solid Sc, and the atom that it replaces from solid Pt.", "search": "One Pt atom was replaced in each of 3 of its planes. At each site, PET-MAD relaxed 32 starts up to 1.5 Å off the site, and DFT the lowest one or two that stayed within 2.4 Å of it and left the other atoms on theirs. Any structure in which whole planes of the film had slid was set aside, even if lower, since these values are for the unfaulted film. The guest may be lower between the atoms, on top of the face, or where a neighbour has filled the site, none of which is sought here, and nor is any barrier.", "known_errors": ["Our check against measurements, mostly quoted ones, had only lone atoms in pure metals, with no halogen and only two on a lattice site. It added the interstitials' zero-point energies. For the deepest H's energy against the enthalpy of solution in the bulk, in 14 cases (H), rev-vdW-DF2 was off by a mean 0.11 eV (24% of their mean size), and by 21% in the changes between them, which met our mark. The first figure is 42% in RPBE, 52% in BEEF-vdW and 23% in r²SCAN+rVV10. For the face's state against the deepest, beside the enthalpy of segregation, in 15 cases (C, S, Si and H), rev-vdW-DF2 was off by a mean 0.29 eV (23% of their mean size), and by 56% in the changes between them, which missed our mark. The first figure is 25% in RPBE, 25% in BEEF-vdW and 30% in r²SCAN+rVV10. Those on a lattice site were off by 0.70 eV (50%) and 0.75 eV (79%), against measurements that we had marked beforehand as weak.", "In random samples, the differences between a case's states and tops moved by a mean 0.01 eV (1% of their mean size) and at most 0.10 eV, in 174 cases, with two more k-points each way in rev-vdW-DF2. Lone atoms' formation energies then moved by a mean 0.01 eV (1% of their mean size) and at most 0.14 eV, in 171 cases. The Bader charges' grid wasn't tested.", "Our DFT code, a second code with its own datasets, differed on the energies between states and tops by a mean 0.02 eV (1% of their mean size) and at most 0.14 eV, in 122 cases, and in r²SCAN+rVV10 by a mean 0.02 eV (1% of their mean size) and at most 0.15 eV, in 122 cases. It didn't repeat the formation energies.", "On lattice sites, a larger slab moved those differences in rev-vdW-DF2 by a mean 0.11 eV (13% of their mean size) and at most 0.53 eV, in 18 cases, and the formation energies by a mean 0.09 eV (5% of their mean size) and at most 0.59 eV, in 20 cases.", "Between the atoms, a larger slab moved those differences in rev-vdW-DF2 by a mean 0.08 eV (4% of their mean size) and at most 0.37 eV, in 9 cases, and the formation energies by a mean 0.05 eV (4% of their mean size) and at most 0.20 eV, in 9 cases.", "With three times the starts, on the same potential, 1 of 119 states and 1 of 15 tops were new or over 0.05 eV lower."], "sites": [{"site_under_the_outermost_atoms_Å": 0.0, "the_guest_lies": "in the site", "formation_energy_eV": {"rev-vdW-DF2": -3.94, "RPBE": -3.66, "BEEF-vdW": -3.76, "r²SCAN+rVV10": -4.17, "range": "0.51 eV, 13% of their mean size", "signs": "agree"}, "energy_over_that_at_4.6_Å_eV": {"rev-vdW-DF2": 0.34, "RPBE": 0.44, "BEEF-vdW": 0.43, "r²SCAN+rVV10": 0.38, "range": "0.10 eV, 25% of their mean size", "signs": "agree"}, "in_rev-vdW-DF2": {"move_off_the_site_Å": 0.13, "height_over_the_clean_face's_outermost_atoms_Å": 0.13, "nearest_neighbours_Å": {"Pt": [2.79, 2.79, 2.79, 2.81, 2.81, 2.81, 2.85, 2.85, 2.85]}, "bader_charge_e": 1.61, "largest_move_of_a_film_atom_Å": 0.07, "it_and_its_neighbours_Å": "Sc 0.00 0.00 0.13; Pt -2.64 -0.89 0.00; Pt 2.09 -1.84 0.00; Pt 0.55 2.73 0.00; Pt -2.09 1.88 -0.01; Pt 2.67 0.87 -0.01; Pt -0.58 -2.75 -0.01; Pt 0.52 -1.51 -2.24; Pt 1.05 1.20 -2.24; Pt -1.57 0.31 -2.24"}}, {"site_under_the_outermost_atoms_Å": 2.3, "the_guest_lies": "in the site", "formation_energy_eV": {"rev-vdW-DF2": -4.66, "RPBE": -4.49, "BEEF-vdW": -4.55, "r²SCAN+rVV10": -4.96, "range": "0.47 eV, 10% of their mean size", "signs": "agree"}, "energy_over_that_at_4.6_Å_eV": {"rev-vdW-DF2": -0.38, "RPBE": -0.38, "BEEF-vdW": -0.36, "r²SCAN+rVV10": -0.41, "range": "0.05 eV, 13% of their mean size", "signs": "agree"}, "in_rev-vdW-DF2": {"move_off_the_site_Å": 0.13, "height_over_the_clean_face's_outermost_atoms_Å": -2.18, "nearest_neighbours_Å": {"Pt": [2.74, 2.74, 2.74, 2.77, 2.77, 2.77, 2.79, 2.79, 2.79, 2.86, 2.86, 2.86]}, "bader_charge_e": 1.59, "largest_move_of_a_film_atom_Å": 0.06, "it_and_its_neighbours_Å": "Sc 0.00 0.00 -2.18; Pt -1.06 -1.21 0.05; Pt -0.52 1.52 0.05; Pt 1.58 -0.31 0.05; Pt 0.56 2.71 -2.31; Pt 2.07 -1.84 -2.31; Pt -2.63 -0.87 -2.31; Pt -0.58 -2.72 -2.30; Pt -2.07 1.86 -2.30; Pt 2.65 0.86 -2.30; Pt 0.51 -1.51 -4.54; Pt 1.05 1.20 -4.55; Pt -1.56 0.31 -4.54"}}, {"site_under_the_outermost_atoms_Å": 4.6, "the_guest_lies": "in the site", "formation_energy_eV": {"rev-vdW-DF2": -4.28, "RPBE": -4.1, "BEEF-vdW": -4.2, "r²SCAN+rVV10": -4.55, "range": "0.45 eV, 11% of their mean size", "signs": "agree"}, "in_rev-vdW-DF2": {"move_off_the_site_Å": 0.04, "height_over_the_clean_face's_outermost_atoms_Å": -4.54, "nearest_neighbours_Å": {"Pt": [2.76, 2.76, 2.76, 2.78, 2.78, 2.78, 2.78, 2.78, 2.78, 2.79, 2.79, 2.79]}, "bader_charge_e": 1.57, "largest_move_of_a_film_atom_Å": 0.06, "it_and_its_neighbours_Å": "Sc 0.00 0.00 -4.54; Pt -1.06 -1.22 -2.31; Pt -0.52 1.53 -2.31; Pt 1.59 -0.31 -2.31; Pt -0.56 -2.72 -4.56; Pt -2.08 1.84 -4.56; Pt 2.64 0.88 -4.57; Pt -2.64 -0.88 -4.57; Pt 2.08 -1.85 -4.57; Pt 0.56 2.72 -4.57; Pt 1.05 1.20 -6.83; Pt 0.52 -1.51 -6.83; Pt -1.57 0.31 -6.83"}}], "run_times": ["rev-vdW-DF2 single points on a crystal at several volumes in VASP, 2 runs (1 to 2 atoms): 353 to 442 s each on 16 vCPUs (AMD EPYC, Intel Xeon).", "RPBE single points on a crystal at several volumes in VASP, 2 runs (1 to 2 atoms): 21 to 56 s each on 16 vCPUs (AMD EPYC).", "BEEF-vdW single points on a crystal at several volumes in VASP, 2 runs (1 to 2 atoms): 467 to 589 s each on 16 vCPUs (AMD EPYC).", "r²SCAN+rVV10 single points on a crystal at several volumes in VASP, 2 runs (1 to 2 atoms): 132 to 231 s each on 16 vCPUs (AMD EPYC).", "a search with the learned potential PET-MAD, 4 runs (42 atoms): 36 to 54 s each on 16 vCPUs (AMD EPYC, Intel Xeon).", "rev-vdW-DF2 relaxation of a slab in VASP, with the learned potential PET-MAD choosing the steps, 5 runs (42 atoms): 363 to 513 s each on 16 vCPUs (AMD EPYC, Intel Xeon).", "rev-vdW-DF2 single point on a slab in VASP, with Bader's charges by critic2, 4 runs (42 atoms): 383 to 605 s each on 16 vCPUs (AMD EPYC, Intel Xeon).", "RPBE, BEEF-vdW and r²SCAN+rVV10 single points on a slab in VASP, 4 runs (42 atoms): 2,593 to 3,282 s each on 16 vCPUs (AMD EPYC, Intel Xeon).", "rev-vdW-DF2 test for spin in VASP, 4 runs (42 atoms): 726 to 3,599 s each on 16 vCPUs (AMD EPYC, Intel Xeon)."]}